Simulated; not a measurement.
{"formula": "Ti4CBi2", "space_group": "Pbam", "property": "magnetic ground state among collinear orders", "method": {"name": "r²SCAN", "program": "dft", "known_error": "On metals with no moment on V to Ni or in an f shell in our tests, it told rightly whether a magnet has a net moment or is an antiferromagnet in 4 of 7, gave moments to 7 of 18 that have no magnetic order, and made weak magnets' moments several times too large. Its competing phases and elements may have used any of our builds. Put on one zero, their energies agreed within 0.13 meV per atom in nine of ten, but about one magnetic run in fifty ended in another state."}, "notes": ["The moments are spins alone, and a site's is that within a sphere whose radius is about 0.4 of its atom's shortest bond.", "A label such as Ti1 counts that element's sites, in the structure's order.", "The values with spin–orbit coupling rest on a further run, with no atom moved and the spins started along c. All the others leave it out.", "The polarisation is averaged over about 0.1 eV."], "caution": "Some of these results are doubtful; see the notes after them.", "structure": {"cell": {"a": 7.082, "b": 10.497, "c": 3.488}, "sites": [["Ti", "4g", 0.1218, 0.1749, 0], ["Ti", "4h", 0.1665, 0.9387, 0.5], ["C", "2a", 0, 0, 0], ["Bi", "4h", 0.0623, 0.6545, 0.5]], "relaxed_in": "r²SCAN", "starting_structure": "a calculated one from the Alexandria database"}, "values": {"magnetic_order": "ferromagnetic", "kind_of_order_is_decided_in_this_method": false, "net_moment_μB_per_formula_unit": 0.74, "magnetisation_T": 0.066, "site_moments_μB": {"Ti1": 0.09, "Ti2": 0.16}, "spin_polarisation_at_fermi_level_percent": 15, "with_spin_orbit": {"sizes_of_spin_moments_μB": {"Ti": 0.14}, "net_spin_moment_μB_per_formula_unit": 0.84}, "without_it_on_the_same_k_points": {"sizes_of_spin_moments_μB": {"Ti": 0.14}, "net_spin_moment_μB_per_formula_unit": 0.85}, "list_of_orders": [{"order": "parallel spins", "energy_meV_per_magnetic_atom": 0}, {"order": "no moments", "energy_meV_per_magnetic_atom": 1.2}]}, "ground_state": {"method": "r²SCAN", "program": "dft", "energy_above_hull_meV_per_atom": 69}, "notes_on_the_results": {"notes": ["By their coarse meshes of k-points, the list's energies can be several meV off.", "The magnetic order is undecided, since the lowest states are too close to rank with confidence. One of them has no moments, and the values are for another. DFT often gives a metal weak moments that the real one lacks, so this one's may not be real.", "No state is clearly lower than this one, of those found from 15 collinear starts. The list's distances and energies, per Ti, are from rougher runs with fewer k-points, on the structure relaxed from parallel spins. With the full k-points, and relaxed only where that promised a gain, the best other state lies 2.7 meV per Ti higher. One rougher run, whose opposed spins are slight within the atomic spheres, ended 0.3 meV per Ti below parallel spins, and isn't counted among the other states."]}}